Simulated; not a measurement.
{"formula": "Zn2TiO4", "space_group": "P4_322", "property": "Bader charges", "method": {"name": "r²SCAN, with Bader's analysis of the density", "program": "our DFT code", "known_error": "In our tests on over 100 crystals, our DFT code's and VASP's mean charges of an element differed by 0.01 e in the median, and by about 0.3 e at most, in perchlorates, where our DFT code's match a calculation with all the electrons."}, "notes": ["A Bader charge is not an oxidation state: in a salt it's usually smaller, and in an alloy it also counts how the atoms share the space.", "Our own script averages the atoms' charges, and gives any maximum of the density on a bond between two like atoms of a non-metal or metalloid to those atoms.", "The remaining notes are on the crystal's structure and ground state.", "The gap in r²SCAN is typically 20 to 30% too narrow, by our tests."], "values": {"mean_charges_e": {"Zn": 1.36, "Ti": 2.34, "O": -1.27}, "mean_basin_volumes_Å3": {"Zn": 9.6, "Ti": 6.8, "O": 12.3}}, "structure": {"cell": {"a": 6, "c": 8.38}, "sites": [["Zn", "4a", 0, 0.2432, 0], ["Zn", "4c", 0.2533, 0.2533, 0.625], ["Ti", "4b", 0.5, 0.2377, 0], ["O", "8d", 0.0244, 0.2647, 0.2502], ["O", "8d", 0.2651, 0.4845, 0.0168]], "relaxed_in": "r²SCAN", "starting_structure": "a measured one from the Crystallography Open Database"}, "ground_state": {"method": "r²SCAN", "program": "our DFT code", "energy_above_hull_meV_per_atom": 12, "magnetic_order": "none"}, "run_times": {"this_property": ["Our DFT code, r²SCAN single point with Bader charges (28 atoms, 150 k-points): 77 s on 4 vCPUs (AMD EPYC)."]}}